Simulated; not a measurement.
{"formula": "Ca3Ge4", "space_group": "P6_3/m", "property": "point defect", "of": {"defect": "Ga on Ge's site", "site": ["Ge", "6h", 0.3697, 0.0563, 0.25]}, "method": {"name": "DD-RSH-CAM supercell at one k-point, with the atoms held where r²SCAN left them after a search in PBEsol, and corrected for its size", "program": "VASP 6.6.1, with our DFT code for the band gap and the permittivities, and pydefect 0.10.1 for the correction", "known_error": "Four deep acceptors' levels were 0.4 to 1.2 eV deeper than measured."}, "notes": ["Only the nearest neighbours are listed, so longer bonds may be left out."], "caution": "Some of these results are doubtful; see the notes after them.", "structure": {"cell": {"a": 8.711, "c": 15.166}, "sites": [["Ca", "2a", 0, 0, 0.25], ["Ca", "2b", 0, 0, 0], ["Ca", "2c", "1/3", "2/3", 0.25], ["Ca", "12i", 0.0914, 0.4252, 0.5997], ["Ge", "2d", "2/3", "1/3", 0.25], ["Ge", "4f", "1/3", "2/3", 0.0526], ["Ge", "6h", 0.3697, 0.0563, 0.25], ["Ge", "12i", 0.0897, 0.3462, 0.1049]], "relaxed_in": "r²SCAN", "starting_structure": "a calculated one from the Materials Project"}, "values": {"host_band_gap_eV": 0.59, "stable_charges": [0, -1], "transition_levels": [{"charges": "0/-1", "above_valence_band_eV": 0.3, "below_conduction_band_eV": 0.29}]}, "ground_state": {"method": "r²SCAN", "program": "our DFT code", "energy_above_hull_meV_per_atom": 13, "magnetic_order": "none"}, "notes_on_the_results": {"notes": ["Those differ slightly, which adds to the error of any difference between the runs, and can by itself fail a check.", "Charges from +1 to −1 were calculated, in a supercell of 126 atoms whose images lie 15.1 Å apart. There, at one mean-value k-point, away from Γ, VASP relaxed eleven defect structures with PBEsol, and then, with r²SCAN, the best at each charge that the defect held. A relaxation stops, often at its first step in the second functional, once it is predicted to gain under 4 meV more in the first or 8 meV in the second, and that gain is counted. One that runs out of steps may have up to 50 meV left. The size correction (after Kumagai and Oba) uses a static permittivity of 26 to 30 by axis, from our DFT code's perturbation theory with r²SCAN. That functional gives this crystal a direct gap of only 0.53 eV, so the permittivity is a rough one, from a coarse k-mesh that avoids the points of high symmetry. Of three sites it is on the one that is lowest at a charge of −1, by 0.17 and 0.28 eV in PBEsol. Its other charges were started only there, and on another site its levels may differ. Of the four sites that Ge has, only three were calculated.", "VASP then ran DD-RSH-CAM on three of the defect's structures and on the perfect cell, with the atoms held. Those are the states that were stable in r²SCAN or might become so, and the hybrid hasn't tested any other charge. The valence-band top is the perfect cell's highest level, moved by r²SCAN's step from its k-point to the true top, and the gap of 0.6 eV is DD-RSH-CAM's by our DFT code. DD-RSH-CAM's share of exact exchange falls from 100% at short range to 5% at long range, which is the inverse of the crystal's electronic permittivity, and is half way between at 0.4 Å.", "A carrier is widely spread in the hybrid. In so small a cell its exchange with itself and the size correction then make its level too deep, so that isn't settled.", "A charge of +1 isn't counted, since its last carriers are probably the band's own, which only so small a cell holds near the defect.", "As the Fermi level rises through the gap, the defect's charge seems to go from +1 to 0, then −1. (+1/0) isn't settled, and came out 0.10 eV above the valence-band top and 0.50 eV below the conduction-band bottom. (0/−1) lies 0.30 eV above the valence-band top and 0.29 eV below the conduction-band bottom.", "Counting from the valence-band top, the study from r²SCAN's energies, in HSE06's gap of 0.7 eV, has (0/−1) at 0.33 eV. That puts (0/−1) 0.37 eV below HSE06's conduction-band bottom.", "At a charge of −1, it has 3 Ge at 2.46 to 2.50 Å and 1 Ca at 2.99 Å, where Ge had 3 Ge at 2.49 Å and 1 Ca at 3.01 Å. At a charge of 0, with one unpaired electron, it has 3 Ge at 2.45 to 2.49 Å and 1 Ca at 3.10 Å, where Ge had 3 Ge at 2.49 Å and 1 Ca at 3.01 Å. At a charge of +1, it has 3 Ge at 2.45 to 2.50 Å and 1 Ca at 3.18 Å, where Ge had 3 Ge at 2.49 Å and 1 Ca at 3.01 Å.", "At a charge of +1 a carrier has a wide orbital, which in so small a cell gains up to 0.06 eV too much by exchange with itself, so it may be bound that much less.", "The remaining notes are on the crystal's structure and ground state.", "Learned potentials relaxed some other structures of this formula and put them higher, and DFT didn't calculate them, so one may still be lower.", "In r²SCAN, a gap as narrow as this crystal's is often half the real one, or less."]}, "run_times": {"this_property": ["Our DFT code, r²SCAN DFPT permittivity and Born charges with their ground state (42 atoms, 75 k-points, 196-point k-mesh for the density and further k-points of its own for the field's response): 29 min on 16 vCPUs (Intel Xeon).", "Our DFT code, RPA@r²SCAN dielectric matrix at one q-point with its ground state (42 atoms, 1 k-point, 4,158 empty bands, 100 eV screening cutoff): 2.9 min on 16 vCPUs (AMD EPYC).", "Our DFT code, DD-RSH-CAM single point (42 atoms, 2×2×2 k-mesh): 4.2 min on 32 vCPUs (Intel Xeon).", "Our DFT code, DD-RSH-CAM's screened stand-in single point with band energies (42 atoms, 2×2×2 k-mesh, bands at 3 k-points): 6.5 min on 32 vCPUs (Intel Xeon).", "Our DFT code, r²SCAN single point (42 atoms, 18 k-points): 36 s on 4 vCPUs (Intel Xeon).", "Our DFT code, HSE06 single point with band energies (42 atoms, 2×2×2 k-mesh, bands at 3 k-points): 6.2 min on 32 vCPUs (Intel Xeon).", "Our DFT code, r²SCAN single point with band energies (42 atoms, 32 k-points, bands at 4 k-points): 17 s on 16 vCPUs (AMD EPYC).", "Our DFT code, r²SCAN DFPT permittivity and Born charges with their ground state (42 atoms, 18 k-points): 22 min on 16 vCPUs (AMD EPYC).", "Our DFT code, r²SCAN DFPT Γ-point phonons with their ground state (42 atoms, 18 k-points): 5.1 h on 16 vCPUs (AMD EPYC).", "pydefect, finite-size charge corrections, 12 runs: 2 to 4 s each on 4 vCPUs, summing to 35 s.", "Its runs, timed or not, include those on the perfect crystal, and the semilocal search for the defect's structures."]}}